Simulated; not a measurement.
{"formula": "SnTeSe4", "space_group": "C2/m", "property": "relaxed structure and formation energy", "method": {"name": "r²SCAN+rVV10", "program": "dft", "known_error": "On layered crystals in our tests, it missed measured formation enthalpies by 0.08 eV per atom and volumes by 1.9% on average. Its competing phases and elements may have used any of our builds. Put on one zero, their energies agreed within 0.13 meV per atom in nine of ten, but about one magnetic run in fifty ended in another state."}, "notes": ["A learned potential took the relaxation's first steps, and DFT finished it. No distortion of lower symmetry was looked for, except any that an order of spins or orbitals brings, so the crystal may be unstable against one.", "The values with spin–orbit coupling rest on a further run, with no atom moved. All the others leave it out.", "The hull is built from a list of measured and predicted phases of these elements, in the same method. Most of those were relaxed by a learned potential and then loosely by DFT, which in a few left the potential's cell as it was.", "A label such as Se1 counts that element's sites, in the structure's order.", "The formation energy is relative to grey Sn, trigonal Te and trigonal Se.", "Our list of phases has no other structure of this formula, so none was compared."], "caution": "Some of these results are doubtful; see the notes after them.", "values": {"formation_energy_eV_per_atom": -0.213, "energy_above_hull_meV_per_atom": 15, "cohesive_energy_eV_per_atom": 3.01, "band_gap_eV": 0.2, "gap_is_direct": false, "least_direct_gap_eV": 1.04, "density_g_per_cm3": 5.74, "volume_Å3_per_atom": 27.12, "magnetic_order": "none", "formation_energy_with_spin_orbit_eV_per_atom": -0.205, "band_gap_with_spin_orbit_eV": 0.19, "least_direct_gap_with_spin_orbit_eV": 1.0, "dimensions_of_bonding": 2, "is_polar": false, "nearest_neighbours_Å": {"Sn–Se": 2.73, "Te–Se": 2.81}, "neighbours": {"Sn": "6 Se at 2.73 Å [SnSe₆ octahedron]", "Te": "6 Se at 2.81 Å [TeSe₆ octahedron]", "Se1": "1 Sn at 2.73 Å and 2 Te at 2.81 Å", "Se2": "2 Sn at 2.73 Å and 1 Te at 2.81 Å"}, "shortest_distances_of_other_pairs_Å": {"Sn–Sn": 3.88}, "lowest_mixture_of_other_formulas": [{"formula": "SnSe2", "space_group": "P-3m1", "share_of_atoms": 0.5, "formation_energy_eV_per_atom": -0.443, "structure_is_from": "the Materials Project"}, {"formula": "TeSe2", "space_group": "C2", "share_of_atoms": 0.5, "formation_energy_eV_per_atom": -0.014, "structure_is_from": "the Materials Project"}], "energy_above_that_mixture_meV_per_atom": 15}, "structure": {"cell": {"a": 12.688, "b": 3.883, "c": 6.71, "beta": 100.12}, "sites": [["Sn", "2a", 0, 0, 0], ["Te", "2d", 0, 0.5, 0.5], ["Se", "4i", 0.1316, 0, 0.3676], ["Se", "4i", 0.3716, 0, 0.114]], "relaxed_in": "r²SCAN+rVV10", "before_relaxation": {"source": "a calculated one from the Open Quantum Materials Database", "space_group": "P-1", "cell": {"a": 3.926, "b": 6.781, "c": 6.793, "alpha": 98.45, "beta": 90.26, "gamma": 104.53}, "sites": [["Sn", "1a", 0, 0, 0], ["Te", "1f", 0.5, 0, 0.5], ["Se", "2i", 0.1095, 0.2546, 0.3617], ["Se", "2i", 0.392, 0.7503, 0.1205]]}}, "notes_on_the_results": {"notes": ["With a gap as narrow as this crystal's, r²SCAN+rVV10 can put the wrong valley lowest, as it does in Ge.", "The crystal's relaxation began in space group P-1 with 6 atoms in the primitive cell, and ended within 0.03 Å of the higher symmetry of space group C2/m.", "Through its 6 Se, Sn shares edges with 2 Sn and 4 Te. Through its 6 Se, Te shares edges with 4 Sn and 2 Te.", "The strongest bonds, judged by their lengths, form layers, and the shortest contact between those is Se–Se at 3.74 Å.", "No moments survive from a start with parallel spins.", "The band gap is indirect, from a point near k = (0.01, 0.14, −0.49) to a point near k = (0.01, 0.52, 0.49). The least direct gap lies at a point near k = (0.56, 0, −0.52). Here k is in the reciprocal axes of the conventional cell.", "In r²SCAN+rVV10, a gap as narrow as this crystal's is often half the real one, or less."]}, "run_times": {"relaxation_and_ground_state": ["The learned potential PET-MAD, first guess at the structure, which DFT may not use (6 atoms): 14 s on 4 vCPUs (Intel Xeon).", "r²SCAN+rVV10 single point, 4 runs (6 atoms): from 10 s (84 k-points, spin-polarised, light settings) to 15 s (84 k-points) on 4 vCPUs (AMD EPYC), summing to 51 s.", "r²SCAN+rVV10 relaxation, 3 runs (6 atoms): from 8 s (128 k-points, 2 steps) to 18 s (264 k-points, 5 steps) on 16 vCPUs (AMD EPYC), summing to 42 s.", "r²SCAN+rVV10 single point with band energies (6 atoms, 128 k-points, bands at 429 k-points): 14 s on 16 vCPUs (AMD EPYC).", "r²SCAN+rVV10 single point with band energies, 2 runs (6 atoms, 128 k-points): 12 s (bands at 30 k-points) and 27 s (bands at 59 k-points) on 4 vCPUs (AMD EPYC).", "r²SCAN+rVV10+SOC single point with band energies (6 atoms, 84 k-points, bands at 14 k-points): 12 s on 16 vCPUs (AMD EPYC).", "Together these used 25 vCPU-minutes."]}}